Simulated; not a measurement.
{"material": "Cr(110) on SrHfO₃(001) (orthorhombic perovskite structure)", "family": "metal films on oxides and halides", "design": {"metal": "Cr(110)", "substrate": "SrHfO3(001)"}, "interface": "Cr(110) on SrHfO₃(001) (orthorhombic perovskite structure)", "metal_structure": "bcc", "model": "A clean film on a clean face, at 0 K. It is strained to a common cell with at least six of its atoms to a layer, and never to a smaller one or a multiple of that, even where the two lattices match, so it usually meets the face at many different sites. The work of adhesion is the work to part them, or twice the metal's surface energy if that is less. The contact angle follows from it by the Young–Dupré equation.", "method": "r²SCAN+rVV10 with PAW at 450 eV, in our DFT code. The learned potential PET-MAD searched for the face's reconstruction and the film's placing, and DFT relaxed the lowest that it found, with the ceramic's lower half held and the film's outer layers rigid. There is no dipole correction. Each material's crystal and surface energy, and an insulator's band edges, were calculated once beforehand, and aren't among this design's timed runs.", "check_against_measurements": {"summary": "The work of adhesion was compared with published wetting, mostly read at second hand (Harding 1970, Ogino 1973, Li 1992, Gladkikh 2015, and others). Nearly all is of liquid drops, whose works were divided by 0.78, the median ratio of the liquids' measured tensions to the calculated surface energies. On 46 pairs, changes were 0.73 J/m² off, against 0.84 for predicting none, but changes of substrate alone were no better than predicting none, and Fe, Co and Ni on silica came out about 1 J/m² too low. So the least change is supported only for a change of metal. A single contact angle, fitted to all pairs, does better, at 0.60. Pairs that reacted in the laboratory were left out, though some are allowed here, such as Ti on MgO. The angle was not scored, and the height and the barrier are unchecked. Three pairs that were found later, on Y₂O₃ and BaTiO₃, were missed by 0.4 to 0.6 J/m², and leave those figures nearly as they are. Only 16 of the listed crystals were compared, so the rest are unchecked, as are films of Sb, Bi and compounds.", "properties": {"work of adhesion": {"bar": "missed, with an error in a change of 0.73 J/m² where at most 0.45 was allowed, and 73% of signs right where 80% were needed", "least_change_taken_as_resolved": "0.8 J/m²"}}, "failed": {"a work of adhesion's change between two substrates": "an error in a change of 0.68 J/m², against a bar of 0.45 and 0.60 for predicting no change"}}, "warnings": ["This method makes chromium far too magnetic, with 2.4 to 2.8 μB inside test films and a lattice constant of 2.945 Å in our DFT code, and 2.7 μB and 2.950 Å for the crystal in VASP, against a measured 0.62 μB and 2.884 Å (as quoted by Harris-Lee et al. 2021, arXiv:2103.02532). Held nonmagnetic, in cells of other strains, its surface energy was a quarter higher, and its work to part about 0.1 J/m² higher on three oxides and 1.0 higher on one nitride. So its values needn't be real chromium's.", "The pair was screened for reactions by a potential with no spin, which can miss this metal's."], "work_of_adhesion_J_per_m2": 2.01, "work_to_part_J_per_m2": 2.01, "work_to_part_before_sides_relax_J_per_m2": 3.33, "work_to_part_by_PET_MAD_J_per_m2": 1.95, "given_back_as_sides_relax_J_per_m2": {"film": 0.13, "ceramic": 1.19}, "contact_angle_degrees": 111, "metal_surface_energy_J_per_m2": 3.13, "ceramic_surface_energy_mean_of_both_faces_J_per_m2": 1.63, "first_layer_above_highest_ceramic_atom_angstrom": 1.4, "first_layer_to_nearest_ceramic_atom": {"Cr–O": {"least_angstrom": 2.02, "mean_angstrom": 2.27, "film_atoms": 8, "film_atoms_near_the_least": 7, "near_means_within_angstrom": 0.35}, "Cr–Sr": {"least_angstrom": 3.08, "mean_angstrom": 3.46, "film_atoms": 8, "film_atoms_near_the_least": 5, "near_means_within_angstrom": 0.35}, "Cr–Hf": {"least_angstrom": 2.81, "mean_angstrom": 3.31, "film_atoms": 8, "film_atoms_near_the_least": 3, "near_means_within_angstrom": 0.35}}, "in_the_top_angstrom_of_a_cell_of_the_bare_face": "4 O, 2 Sr and 2 Hf", "area_angstrom2": 47.1, "film_principal_strains": [-0.0185, -0.0229], "angle_as_laid_between_film_shortest_in_plane_bond_and_face_shortest_repeat_degrees": 54.6, "k_mesh": [5, 3, 1], "electron_barrier_with_HSE06_edges_eV": 1.17, "ceramic_HSE06_gap_on_its_mesh_eV": 5.88, "barrier_range_over_the_middle_atoms_eV": 0.42, "barrier_definition": "The bulk's HSE06 conduction edge, lined up on the electrostatic potential at the slab's middle atoms, less the slab's r²SCAN+rVV10 Fermi level. The range is the span of those atoms' line-ups. That span is between single sites of a thin, relaxed slab, and isn't the mean's error. In 173 test designs the innermost atoms alone moved the mean by at most about 0.25 eV.", "bulk_HSE06_and_r2SCAN_edges_seconds_on_16_CPUs": 79, "crystals": ["SrHfO₃ is indexed in Pnma, with a = 5.781 Å, b = 8.139 Å, c = 5.754 Å, as DFT relaxed it. It started from the Materials Project's entry mp-3378, which PET-MAD relaxed first."], "structure_relaxed_by_PET_MAD": {"cell_angstrom": [[5.781, 0.0, 0.0], [0.0, 8.139, 0.0], [0.0, 0.0, 29.232]], "elements": ["O", "O", "O", "Sr", "Hf", "Hf", "Sr", "O", "O", "O", "O", "O", "O", "Sr", "Hf", "Hf", "Sr", "O", "O", "O", "O", "O", "O", "Sr", "Hf", "Hf", "Sr", "O", "O", "O", "O", "O", "O", "Sr", "Hf", "Hf", "Sr", "O", "O", "O", "Cr", "Cr", "Cr", "Cr", "Cr", "Cr", "Cr", "Cr", "Cr", "Cr", "Cr", "Cr", "Cr", "Cr", "Cr", "Cr", "Cr", "Cr", "Cr", "Cr", "Cr", "Cr", "Cr", "Cr", "Cr", "Cr", "Cr", "Cr", "Cr", "Cr", "Cr", "Cr"], "positions_angstrom": [[3.882, 8.093, 5.5], [3.882, 4.115, 5.5], [0.201, 2.034, 6.038], [2.731, 6.104, 6.349], [5.54, 0.048, 6.476], [5.539, 4.021, 6.476], [2.749, 2.035, 6.189], [0.145, 6.104, 6.472], [1.655, 3.899, 7.608], [1.655, 0.17, 7.608], [4.643, 0.25, 8.194], [4.643, 3.819, 8.194], [3.046, 6.104, 8.876], [0.161, 2.034, 9.342], [2.835, 8.123, 9.261], [2.835, 4.086, 9.261], [5.63, 6.104, 9.324], [2.79, 2.035, 9.632], [1.257, 4.371, 10.546], [1.257, 7.838, 10.546], [4.12, 7.881, 10.968], [4.12, 4.323, 10.976], [5.65, 2.037, 11.914], [2.775, 6.11, 12.169], [5.762, 8.118, 12.166], [5.761, 4.097, 12.172], [2.977, 2.031, 12.18], [0.165, 6.104, 12.459], [1.592, 3.731, 13.523], [1.601, 0.301, 13.492], [4.51, 0.05, 13.851], [4.503, 4.032, 13.863], [2.706, 6.102, 14.667], [5.797, 2.048, 14.845], [2.889, -0.019, 15.132], [2.89, 4.095, 15.141], [5.793, 6.135, 14.912], [3.191, 2.014, 15.34], [1.005, 4.33, 16.351], [1.018, 8.422, 16.329], [5.196, 7.844, 17.652], [5.198, 11.938, 17.634], [7.994, 7.776, 17.807], [8.022, 11.901, 17.814], [6.639, 9.779, 17.825], [6.692, 5.734, 17.824], [3.676, 10.087, 17.492], [3.778, 5.9, 17.749], [5.187, 9.889, 19.63], [5.178, 5.816, 19.638], [8.085, 9.87, 19.656], [8.078, 5.804, 19.693], [6.627, 7.832, 19.703], [6.628, 11.898, 19.703], [3.744, 7.895, 19.642], [3.749, 11.908, 19.671], [5.18, 7.847, 21.65], [5.18, 11.916, 21.65], [8.071, 7.847, 21.65], [8.071, 11.916, 21.65], [6.626, 9.882, 21.65], [6.626, 5.812, 21.65], [3.735, 9.882, 21.65], [3.735, 5.812, 21.65], [5.18, 9.882, 23.732], [5.18, 5.812, 23.732], [8.071, 9.882, 23.732], [8.071, 5.812, 23.732], [6.626, 7.847, 23.732], [6.626, 11.916, 23.732], [3.735, 7.847, 23.732], [3.735, 11.916, 23.732]]}, "structure_relaxed_by_DFT": {"cell_angstrom": [[5.781, 0.0, 0.0], [0.0, 8.139, 0.0], [0.0, 0.0, 29.232]], "elements": ["O", "O", "O", "Sr", "Hf", "Hf", "Sr", "O", "O", "O", "O", "O", "O", "Sr", "Hf", "Hf", "Sr", "O", "O", "O", "O", "O", "O", "Sr", "Hf", "Hf", "Sr", "O", "O", "O", "O", "O", "O", "Sr", "Hf", "Hf", "Sr", "O", "O", "O", "Cr", "Cr", "Cr", "Cr", "Cr", "Cr", "Cr", "Cr", "Cr", "Cr", "Cr", "Cr", "Cr", "Cr", "Cr", "Cr", "Cr", "Cr", "Cr", "Cr", "Cr", "Cr", "Cr", "Cr", "Cr", "Cr", "Cr", "Cr", "Cr", "Cr", "Cr", "Cr"], "positions_angstrom": [[3.882, 8.093, 5.5], [3.882, 4.115, 5.5], [0.201, 2.034, 6.038], [2.731, 6.104, 6.349], [5.54, 0.048, 6.476], [5.539, 4.021, 6.476], [2.749, 2.035, 6.189], [0.145, 6.104, 6.472], [1.655, 3.899, 7.608], [1.655, 0.17, 7.608], [4.643, 0.25, 8.194], [4.643, 3.819, 8.194], [3.046, 6.104, 8.876], [0.161, 2.034, 9.342], [2.835, 8.123, 9.261], [2.835, 4.086, 9.261], [5.63, 6.104, 9.324], [2.79, 2.035, 9.632], [1.257, 4.371, 10.546], [1.257, 7.838, 10.546], [4.116, 7.88, 10.94], [4.116, 4.333, 10.942], [5.633, 2.041, 11.873], [2.759, 6.111, 12.138], [5.75, 8.124, 12.163], [5.745, 4.098, 12.167], [2.975, 2.033, 12.203], [0.146, 6.109, 12.432], [1.568, 3.726, 13.486], [1.581, 0.318, 13.46], [4.508, 0.066, 13.835], [4.496, 4.045, 13.836], [2.659, 6.108, 14.576], [5.801, 2.055, 14.85], [2.859, -0.033, 15.088], [2.855, 4.104, 15.097], [5.8, 6.136, 14.906], [3.154, 2.031, 15.272], [1.044, 4.361, 16.315], [1.055, 8.446, 16.305], [5.196, 7.806, 17.608], [5.224, 11.902, 17.622], [8.007, 7.754, 17.801], [8.013, 11.873, 17.842], [6.627, 9.825, 17.815], [6.664, 5.764, 17.836], [3.672, 9.919, 17.488], [3.738, 5.814, 17.705], [5.164, 9.854, 19.803], [5.177, 5.787, 19.828], [8.083, 9.848, 19.846], [8.086, 5.785, 19.874], [6.621, 7.808, 19.876], [6.618, 11.868, 19.881], [3.744, 7.837, 19.812], [3.748, 11.881, 19.825], [5.182, 7.818, 21.951], [5.182, 11.888, 21.951], [8.072, 7.818, 21.951], [8.072, 11.888, 21.951], [6.627, 9.853, 21.951], [6.627, 5.784, 21.951], [3.736, 9.853, 21.951], [3.736, 5.784, 21.951], [5.182, 9.853, 24.034], [5.182, 5.784, 24.034], [8.072, 9.853, 24.034], [8.072, 5.784, 24.034], [6.627, 7.818, 24.034], [6.627, 11.888, 24.034], [3.736, 7.818, 24.034], [3.736, 11.888, 24.034]]}, "notes_on_the_results": {"warnings": ["The ceramic's top, from which the height is taken, is at its highest O, and 0.34 Å above the bare face's. Of the atoms in its outer 1 Å, 2 of 4 O have risen by 0.33 to 0.34 Å, 1 of 2 Hf has risen by 0.10 Å, 2 of 4 O have sunk by 0.16 to 0.42 Å and 2 of 2 Sr have sunk by 0.21 to 0.45 Å. The rest have kept their heights within 0.1 Å."]}, "run_times": ["search of a film's placings with PET-MAD (72 atoms): 57 s on 16 vCPUs (AMD EPYC).", "r²SCAN+rVV10 relaxation of a slab in our DFT code, 5 runs (32 to 72 atoms): 82 to 1,034 s each on 16 vCPUs (AMD EPYC).", "r²SCAN+rVV10 levels of a slab in our DFT code (72 atoms): 133 s on 16 vCPUs (AMD EPYC)."]}